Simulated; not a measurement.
{"property": "binding energies and charge levels of a defect pair", "host": "wurtzite AlN", "formula": "AlN", "space_group": "P6_3mc", "defect": "Ga on a site of Al next to Si on a site of Al", "symbol": "Ga_Al–Si_Al", "method": "The defects' values and the gaps are calculated by DFT, and not measured. The main ones are the hybrid HSE06's, with PBE0's and r²SCAN's beside them where those were obtained. The program is the DFT code, a plane-wave PAW code, at 420 eV, with one mean-value k-point in each supercell. In every functional the cell is held at r²SCAN's lattice, and the host's sites and the distances between them are r²SCAN's. At each charge r²SCAN relaxed many starts in the small cell (sites, bonds made or broken, spins and random moves), and the best of those in the main cell. HSE06 then relaxed the best few at the charges that might be stable, with further starts where a carrier might settle on one atom. PBE0, whose gap is wider, relaxed HSE06's lowest states again. Charged cells have Kumagai and Oba's correction (Phys. Rev. B 89, 195205), by our own code, with the static permittivity. Band edges are the perfect crystal's in the same functional, a hybrid's from a coarse mesh plus r²SCAN's change to a fine one, and they aren't shifted to the measured gap. As a check of the size, r²SCAN's lowest structures were relaxed again in the large cell. There is no spin–orbit coupling, dispersion term or vibrational energy. Each run's spin is collinear and fixed. Open shells with no net spin were tried only on dangling bonds in a covalent crystal, or where some moments had turned over by themselves. Holes on separate anions were mostly tried only with parallel spins, so their net spin is undecided.", "known_error": "Against 60 measured levels of pairs, most of them in Si and none a deep one in an oxide, this method's HSE06 missed by 0.09 eV on average and by at most 0.42, so close levels or spins may be in the wrong order, and 14 of the 60 came out metastable or at or beyond a band's edge. Against 18 measured binding energies HSE06 missed by 0.21 eV on average and by at most 0.74, nearly always binding too strongly. Other functionals' values weren't checked against measurements. Levels in wide-gap oxides and nitrides are probably less sure, since they move with the share of exact exchange. The large cell moved about 95% of r²SCAN's levels and bindings by 0.09 eV or less, though it tends to move a layered host's further. Searching 61 defects again, with three times the random moves, found a lower state in HSE06 for 5 of them, by 0.2 to 0.5 eV, and at 7 of 183 stable charges.", "definitions": "The two parts are nearest neighbours of their kinds of site, and an interstitial lies beside its partner or on an atom beside it. A binding energy is the separate parts' energy less the pair's, so it's positive where they attract. At a fixed charge the parts share it in the cheapest way that their counted states allow, which may leave a hole (h⁺) or an electron (e⁻) to the crystal. At a given Fermi level each has its own stable charge, and electrons come and go at that level. A neutral defect is the lowest of its neutral state and its charged ones with their carriers given to the crystal, at the band's edge or self-trapped. Each charge has the lowest sites, shape and spin that were found for it, so a level may join states on unlike sites. Levels are thermodynamic. Stable charges, structures and unlabelled values are HSE06's. A level at or just beyond an edge is of a localised state, and may lie inside the real gap, above all where HSE06's is too narrow. Another functional's values are for the same charges, from its own valence band, and may lie outside its own gap. They're left out where no such state was obtained in it, or its lowest isn't counted. A state isn't counted if a carrier has over 30% of its weight spread on the far half of the atoms, so shallow, hydrogen-like levels are missing, and such a donor or acceptor shows as charged across the gap. Nor is one in which the host breaks down at an extreme charge, by joining its anions with more holes than the parts bring or by further atoms leaving their sites, though most that have a milder charge's shape do count, as do most pairs with v_O at +2. Such states weren't searched in full. A state's energy is its cell's less the perfect cell's, with its electrons exchanged at the valence band's top and no reservoir for its atoms. Its nearest atoms are in Å from its middle. An atom's moment is the spin in its share of the cell, which can be a neighbour's dangling bond's. A small v is a vacancy.", "notes_with_values_in_HSE06_unless_they_name_another_method": [], "band_gap_eV": {"HSE06": 5.6, "PBE0": 6.32, "r2SCAN": 4.88}, "binding_energies": {"at_fixed_charge": [{"reaction": "Ga_Al(0) + Si_Al(+1) → Ga_Al–Si_Al(+1)", "binding_eV": {"HSE06": 0.03, "PBE0": 0.03, "r2SCAN": 0.03, "r2SCAN_in_the_large_cell": 0.03}}, {"reaction": "Ga_Al(0) + Si_Al(-1) → Ga_Al–Si_Al(-1)", "binding_eV": {"HSE06": 0.27, "PBE0": 0.26, "r2SCAN": 0.28, "r2SCAN_in_the_large_cell": 0.27}}], "by_fermi_level_in_HSE06": [{"fermi_level": "the valence band's top", "reaction": "Ga_Al(0) + Si_Al(+1) → Ga_Al–Si_Al(+1)", "binding_eV": {"HSE06": 0.03}}, {"fermi_level": "mid-gap", "reaction": "Ga_Al(0) + Si_Al(+1) → Ga_Al–Si_Al(+1)", "binding_eV": {"HSE06": 0.03}}, {"fermi_level": "the conduction band's bottom", "reaction": "Ga_Al(0) + Si_Al(-1) → Ga_Al–Si_Al(-1)", "binding_eV": {"HSE06": 0.27}}], "between_neutral_defects_in_HSE06": {"binding_eV": {"HSE06": 0.03}, "with_their_carriers_in_the_crystal": ["Ga_Al–Si_Al(+1)", "Si_Al(+1)"]}, "further_apart_in_r2SCAN": {"charge": 1, "about": "Some pairings beyond nearest neighbours, on the nearest pair's kinds of site, each relaxed once at its spin, with no search. A negative energy means that it's bound more strongly.", "pairings": [{"sites_apart_Å": 4.37, "energy_above_the_nearest_pair_eV": {"r2SCAN": 0.02}}, {"sites_apart_Å": 4.37, "energy_above_the_nearest_pair_eV": {"r2SCAN": 0.03}}]}}, "stable_charges_in_HSE06": [1, -1], "charge_transition_levels": [{"transition": "(+1/-1)", "above_valence_band_eV": {"HSE06": 5.42, "PBE0": 5.8, "r2SCAN": 4.83, "r2SCAN_in_the_large_cell": 4.83}, "below_conduction_band_in_HSE06_eV": 0.18}], "levels_of_metastable_charges_between": [{"transition": "(0/-1)", "above_valence_band_eV": {"HSE06": 5.2, "r2SCAN": 4.66}, "below_conduction_band_in_HSE06_eV": 0.4}], "parts_alone": {"Ga_Al": {"stable_charges_in_HSE06": [0], "charge_transition_levels": []}, "Si_Al": {"stable_charges_in_HSE06": [1, -1], "charge_transition_levels": [{"transition": "(+1/-1)", "above_valence_band_eV": {"HSE06": 5.54, "PBE0": 5.92, "r2SCAN": 4.95, "r2SCAN_in_the_large_cell": 4.95}, "below_conduction_band_in_HSE06_eV": 0.06}], "levels_of_metastable_charges_between": [{"transition": "(0/-1)", "above_valence_band_eV": {"HSE06": 5.4, "PBE0": 5.77, "r2SCAN": 4.88, "r2SCAN_in_the_large_cell": 4.88}, "below_conduction_band_in_HSE06_eV": 0.2}]}}, "states": [{"method": "HSE06", "charge": 1, "stable_for_fermi_levels_eV": [0.0, 5.42], "net_spin_μB": 0, "structure": "One Ga lies on a 4-fold site of Al, with 4 N at 1.92 to 2.00 Å. One Si lies on a 4-fold site of Al, with 4 N at 1.77 to 1.78 Å. Those two atoms are 3.12 Å apart.", "energy_eV": {"HSE06": -3344.276}, "of_which_Kumagai_Oba_correction_eV": 0.255, "nearest_atoms": ["Ga 0.79 1.35 0.00", "Si -0.79 -1.35 0.00", "N -0.82 0.32 -0.59", "N -2.24 -2.19 -0.57", "N 0.67 -2.18 -0.57", "N -0.78 -1.34 1.78", "N 2.36 0.43 -0.62", "N 0.76 3.17 -0.62", "N 0.77 1.35 1.94"]}, {"method": "HSE06", "charge": 0, "stable_for_fermi_levels_eV": null, "net_spin_μB": 1, "structure": "One Si lies on a 4-fold site of Al, with 4 N at 1.72 to 1.79 Å. One Ga lies on a 4-fold site of Al, with 4 N at 1.98 to 2.08 Å. Those two atoms are 3.18 Å apart. Its largest moments, in μB, are 0.24 on Ga, 0.11 on N and 0.10 on N.", "energy_eV": {"HSE06": -3338.628}, "of_which_Kumagai_Oba_correction_eV": 0}, {"method": "HSE06", "charge": -1, "stable_for_fermi_levels_eV": [5.42, 5.6], "net_spin_μB": 0, "structure": "One Ga lies on a 4-fold site of Al, with 4 N at 2.07 to 2.64 Å. One Si lies on a 4-fold site of Al, with 4 N at 1.68 to 1.80 Å. Those two atoms are 3.19 Å apart. Of the host's other atoms, these have drawn together: N–Al from 3.08 to 2.00 Å.", "energy_eV": {"HSE06": -3333.433}, "of_which_Kumagai_Oba_correction_eV": 0.159, "nearest_atoms": ["Ga 0.73 0.42 1.36", "Si -0.73 -0.42 -1.36", "N -0.93 -0.53 0.31", "N -2.16 0.48 -1.91", "N -0.66 -2.10 -1.91", "N 0.77 0.45 -1.86", "N 2.47 -0.39 0.60", "N 0.90 2.34 0.61", "N 1.01 0.59 3.97"], "next_state_found": {"method": "HSE06", "higher_by_eV": {"HSE06": 0.02}, "net_spin_μB": 0, "structure": "One Ga lies on a 4-fold site of Al, with 3 N at 2.05 to 2.09 Å. One Si lies on a 4-fold site of Al, with 4 N at 1.68 to 1.80 Å. Those two atoms are 3.30 Å apart. Of the host's other atoms, these have drawn together: Al–N from 3.08 to 1.99 Å."}}, {"method": "HSE06", "charge": -2, "stable_for_fermi_levels_eV": null, "net_spin_μB": 1, "structure": "One Si lies on a 4-fold site of Al, with 4 N at 1.64 to 1.82 Å. One Ga lies 0.38 Å from a 4-fold site of Al, with 4 N at 2.09 to 2.61 Å and 1 Al at 2.65 Å. Those two atoms are 3.31 Å apart. Its largest moments, in μB, are 0.23 on Ga.", "energy_eV": {"HSE06": -3327.142}, "of_which_Kumagai_Oba_correction_eV": 0.646}], "search": {"charges_tried": [-3, -2, -1, 0, 1, 2, 3], "r2SCAN_relaxations_in_the_small_cell": 325, "r2SCAN_relaxations_in_the_main_cell": 36, "HSE06_relaxations": 13}, "host_crystal": {"lattice": "relaxed in r²SCAN", "primitive_cell_Å": ["3.1066 0.0000 0.0000", "-1.5533 2.6904 0.0000", "0.0000 0.0000 4.9785"], "atoms_Å": ["Al 0.0000 1.7936 0.0010", "Al 1.5533 0.8968 2.4902", "N 0.0000 1.7936 1.9008", "N 1.5533 0.8968 4.3900"], "static_permittivity_in_r2SCAN_xx_yy_zz": [7.7, 7.7, 9.1], "supercells": {"small": {"atoms": 72, "nearest_image_Å": 9.6}, "main": {"atoms": 160, "nearest_image_Å": 12.4, "matrix": [[-4, 0, 0], [1, -2, 2], [2, 5, 0]], "k_point": [0.188, 0.145, 0.25]}, "large": {"atoms": 320, "nearest_image_Å": 15.9}}}, "run_times": ["search of many r²SCAN relaxations, four at a time, in the small cell, 10 runs (72 atoms): 341 to 655 s each on 16 vCPUs (AMD EPYC, Intel Xeon).", "r²SCAN relaxation, in the main cell, 40 runs: 26 to 219 s each on 8 vCPUs (AMD EPYC, Intel Xeon).", "HSE06 band edges, in the primitive cell (4 atoms): 8 s on 32 vCPUs (AMD EPYC).", "r²SCAN band edges, in the primitive cell, 2 runs (4 atoms): 6 to 10 s each on 32 vCPUs (AMD EPYC).", "HSE06 relaxation, in the main cell, 14 runs: 5 to 12 s each on one H100.", "r²SCAN relaxation, in the large cell: 29 s on 32 vCPUs (AMD EPYC).", "r²SCAN relaxation, in the large cell, 2 runs: 4 to 6 s each on one H100.", "PBE0 relaxation, in the main cell, 3 runs: 4 to 5 s each on one H100.", "PBE0 band edges, in the primitive cell (4 atoms): 9 s on 32 vCPUs (AMD EPYC)."]}